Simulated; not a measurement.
{"material": "amorphous SiO₂/largely crystalline HfO₂ with an oxide layer of 50% Ce and 50% Gd", "family": "dipole layers between amorphous silica and largely crystalline hafnia", "design": {"dopant": "Ce", "codopant": "Gd", "share": 50}, "added_cations_1e14_per_cm2": {"Ce": 3.63, "Gd": 3.63}, "method": "Learned potentials made this structure. NEP89 quenched the two films, and PET-MAD relaxed them, and then, with every mass set to 25 u, melted the middle of the stack at 5000 K, held it at 3200 K for 4.5 ps, cooled it to 1400 K in 9 ps and then to 100 K, and relaxed it. r²SCAN in VASP at 420 eV (PAW, Γ point, dipole correction) then relaxed it for up to 12 steps, towards 0.12 eV/Å. Atoms tagged 0 stayed where the potentials put them, and those tagged 2 moved as one body. A threshold shift is the vacuum step of a blank, which is the same stack with a layer of HfO₂, less this stack's. The learned potential is poor for open 4f shells, so it melted Y in place of Gd, and only the DFT relaxation tells the two apart. There Gd is trivalent, with its 4f electrons held in the core, so their levels are left out of the gap. Our DFT code has no PAW file of Eu, Gd or Yb with 4f in the core, so VASP calculated these cells. The undoped ones are our DFT code's.", "check_against_measurements": "This method missed its check: for six elements, differences between mean shifts were 0.32 V off, where 0.25 was allowed and predicting no change gives 0.44. That supports a large change's direction, and not its size. The other quantities are unchecked. No measured shift was compared for Ce. Measured with Gd alone, in other stacks: about −0.35 V from a cap of unknown dose, though +0.11 V without the gate's silicon overlayer (Caraveo-Frescas et al., Applied Physics Letters, 2012).", "limits": "There is no silicon channel, gate metal or fixed charge, and the layer was put at the interface by hand. The potentials have no explicit long-range electrostatics. PET-MAD's energies favour large dipoles more than r²SCAN's do, so it probably exaggerates differences between layers. The slab's free faces can set its gap. The melt's height is fixed by an assumed volume for each oxide, which the added thickness mostly repeats.", "note": "This is one small glass. Its step scatters from glass to glass by 0.6 to 1.2 V, depending on the layer, so only the mean of many is a prediction. A state's shares are of its weight inside VASP's PAW spheres, and another division would give other shares.", "zero_of_the_shifts": "The blank only adds HfO₂ to HfO₂, which should shift nothing, yet its vacuum step lies 0.26 ± 0.05 V from that of the stack with no layer, for an unknown cause. So the zero of these shifts is unsure by about that much, and those from the blank were mostly more negative than the measured ones.", "threshold_shift_of_all_cells_V": {"mean": -0.372, "standard_error": 0.061, "cells": 125, "mean_from_the_stack_with_no_layer": -0.116}, "r2SCAN": {"vacuum_step_hafnia_less_silica_eV": -1.029, "slab_gap_eV": 1.528, "highest_filled_state_shares": {"O": 0.95, "Si": 0.0, "Hf": 0.05, "Ce": 0.0, "Gd": 0.0}, "lowest_empty_state_shares": {"O": 0.02, "Si": 0.0, "Hf": 0.0, "Ce": 0.98, "Gd": 0.0}, "threshold_shift_V": -0.832, "largest_force_left_eV_per_angstrom": 0.433, "dopants": {"Ce": {"effective_coordination_number": 4.09, "oxygen_bond_angstrom": 2.166, "share_of_its_oxygens_on_Si": 0.53, "share_of_its_oxygens_on_Hf": 0.53}, "Gd": {"effective_coordination_number": 4.98, "oxygen_bond_angstrom": 2.268, "share_of_its_oxygens_on_Si": 0.44, "share_of_its_oxygens_on_Hf": 0.44}}, "Si_O_Si_bridges": 40, "oxygens_on_one_Si": 16, "O_O_bonds": 0}, "structure_from_the_learned_potentials": {"cell_angstrom": [10.5, 10.5, 29.0], "elements": "O O O O Si O Si O O O O O Si O O Si Si Si O Si Si O O O Si O Si O O Si O O O Si O O O O O Si Si O O Si O O O O O Si Si O O O O O O Si Si O Si O O O Si Si O O Si O O Si O Hf Hf O O O O O O O O O O O O Hf O O Hf Hf O O O Hf Hf O O Hf O Hf Hf O Hf Hf Hf Hf O O Hf O Hf O O O O O O O O O O Hf O O O O Hf Hf Hf Hf O O O O Hf O Hf O O Hf O O O O Ce O O Gd Gd O Ce O O O O Ce O O Gd O Gd O O Ce", "tags": "0100111100100001010001101111000100100000111011001000101111110001101011012121122222111221122212221112111211211122221211112111212221121222222121111111111111111111111111", "positions_angstrom": [[7.958, 3.794, 7.446], [6.168, 8.351, 9.755], [5.118, 6.359, 5.146], [9.864, 5.05, 5.895], [2.898, 9.668, 9.364], [0.9, 2.831, 9.641], [3.195, 4.604, 10.668], [7.667, 8.978, 11.675], [9.252, 0.925, 7.597], [0.346, 1.408, 5.464], [3.219, 3.191, 11.489], [6.62, 9.999, 7.46], [1.799, 3.466, 8.408], [5.679, 4.941, 7.235], [5.818, 0.955, 5.287], [10.191, 7.966, 15.247], [1.825, 1.175, 6.142], [7.2, 7.664, 10.823], [1.164, 7.209, 6.353], [4.845, 2.131, 5.838], [5.746, 4.946, 5.602], [6.298, 3.5, 9.499], [5.566, 0.278, 11.461], [1.703, 10.051, 6.147], [0.873, 1.37, 10.403], [6.607, 6.533, 11.76], [1.618, 6.339, 13.709], [6.165, 3.812, 12.612], [5.318, 7.782, 7.475], [0.31, 5.913, 6.927], [3.46, 8.271, 5.801], [5.636, 5.948, 13.992], [8.858, 8.914, 8.626], [5.643, 9.071, 8.409], [2.104, 5.81, 10.47], [2.117, 8.838, 8.226], [7.311, 4.863, 5.137], [4.976, 3.59, 5.086], [1.847, 2.175, 7.43], [2.095, 8.552, 6.628], [9.576, 7.559, 9.2], [8.671, 7.572, 15.692], [7.609, 0.403, 9.806], [9.296, 1.217, 5.968], [8.733, 4.668, 15.461], [3.198, 3.978, 9.116], [4.357, 10.012, 8.727], [9.771, 6.56, 7.952], [8.452, 6.914, 10.144], [6.4, 3.652, 7.919], [5.002, 7.804, 5.876], [8.697, 2.614, 5.392], [0.423, 7.762, 10.114], [8.28, 0.032, 5.418], [10.195, 0.373, 9.892], [2.053, 2.664, 18.221], [1.897, 7.443, 12.475], [8.939, 0.041, 8.927], [7.19, 0.021, 11.375], [2.961, 8.527, 10.558], [6.719, 10.214, 5.823], [3.318, 1.574, 5.564], [5.481, 2.404, 7.348], [0.662, 1.57, 11.992], [5.471, 9.597, 15.643], [8.514, 4.124, 5.949], [2.246, 0.522, 9.949], [6.064, 8.851, 5.198], [5.702, 5.382, 12.483], [4.841, 2.44, 18.278], [1.253, 4.799, 7.659], [1.804, 7.349, 10.867], [6.26, 2.478, 22.091], [8.684, 9.511, 19.783], [7.725, 2.476, 23.483], [10.112, 0.842, 20.153], [10.14, 4.134, 20.262], [1.007, 5.978, 22.094], [1.008, 9.483, 22.09], [1.01, 2.482, 22.1], [8.983, 9.492, 21.893], [3.771, 7.732, 23.85], [10.036, 9.41, 18.328], [5.847, 0.496, 16.383], [4.151, 2.47, 14.38], [6.578, 4.224, 23.913], [3.734, 9.493, 21.894], [0.939, 4.304, 18.714], [7.386, 2.413, 18.08], [3.77, 4.23, 23.86], [5.147, 7.727, 22.384], [7.73, 5.975, 23.482], [6.099, 4.175, 16.332], [1.333, 7.731, 23.903], [8.986, 2.479, 21.901], [5.141, 0.729, 22.383], [6.163, 4.069, 18.389], [4.746, 9.463, 18.322], [5.902, 9.72, 14.081], [10.392, 0.731, 22.385], [2.362, 4.299, 20.129], [6.097, 7.834, 18.556], [3.42, 9.46, 19.812], [6.583, 7.726, 23.909], [3.478, 6.045, 19.769], [6.098, 0.706, 18.529], [7.73, 9.48, 23.479], [3.461, 2.495, 19.745], [4.891, 0.728, 20.236], [2.16, 9.245, 18.102], [2.48, 5.978, 23.479], [6.257, 9.478, 22.094], [2.478, 2.48, 23.488], [9.017, 4.23, 23.857], [2.038, 5.987, 18.166], [1.326, 0.728, 23.912], [10.005, 2.732, 17.969], [2.398, 0.714, 19.915], [2.273, 7.708, 20.057], [7.614, 4.196, 19.885], [9.017, 0.728, 23.858], [10.047, 7.706, 20.281], [4.89, 4.347, 20.063], [8.628, 5.981, 19.782], [6.574, 0.729, 23.909], [0.345, 2.284, 14.843], [3.768, 0.731, 23.856], [1.329, 4.232, 23.914], [10.395, 7.731, 22.381], [8.749, 2.45, 19.733], [0.703, 7.713, 18.591], [10.394, 4.228, 22.389], [5.84, 8.135, 16.346], [8.984, 5.981, 21.897], [9.022, 7.732, 23.85], [3.737, 5.976, 21.897], [2.479, 9.483, 23.478], [3.735, 2.483, 21.902], [5.142, 4.225, 22.388], [7.58, 0.791, 20.015], [6.258, 5.974, 22.098], [9.398, 2.96, 16.002], [4.873, 7.716, 20.262], [0.782, 7.804, 16.472], [10.022, 5.922, 18.356], [7.57, 7.709, 20.0], [3.188, 7.698, 16.57], [7.914, 1.034, 12.363], [7.148, 6.014, 18.094], [0.935, 0.681, 18.35], [2.134, 2.682, 13.407], [1.756, 4.811, 13.309], [7.169, 6.119, 15.63], [8.185, 1.748, 15.104], [4.542, 6.448, 18.049], [4.464, 5.369, 11.358], [2.91, 0.413, 13.004], [4.034, 9.438, 12.953], [7.277, 9.514, 18.289], [0.151, 6.769, 14.218], [9.65, 0.737, 13.616], [3.822, 9.435, 15.405], [5.368, 2.499, 11.07], [10.217, 9.432, 14.578], [2.794, 6.797, 14.755], [6.006, 2.459, 14.926]]}, "structure_after_r2SCAN": {"cell_angstrom": [10.5, 10.5, 29.0], "elements": "O O O O Si O Si O O O O O Si O O Si Si Si O Si Si O O O Si O Si O O Si O O O Si O O O O O Si Si O O Si O O O O O Si Si O O O O O O Si Si O Si O O O Si Si O O Si O O Si O Hf Hf O O O O O O O O O O O O Hf O O Hf Hf O O O Hf Hf O O Hf O Hf Hf O Hf Hf Hf Hf O O Hf O Hf O O O O O O O O O O Hf O O O O Hf Hf Hf Hf O O O O Hf O Hf O O Hf O O O O Ce O O Gd Gd O Ce O O O O Ce O O Gd O Gd O O Ce", "tags": "0100111100100001010001101111000100100000111011001000101111110001101011012121122222111221122212221112111211211122221211112111212221121222222121111111111111111111111111", "positions_angstrom": [[7.958, 3.794, 7.446], [6.191, 8.383, 9.766], [5.118, 6.359, 5.146], [9.864, 5.05, 5.895], [2.888, 9.703, 9.347], [0.888, 2.848, 9.632], [3.252, 4.745, 10.56], [7.673, 9.159, 11.662], [9.252, 0.925, 7.597], [0.346, 1.408, 5.464], [3.228, 3.451, 11.532], [6.62, 9.999, 7.46], [1.799, 3.466, 8.408], [5.679, 4.941, 7.235], [5.818, 0.955, 5.287], [9.81, 8.282, 15.04], [1.825, 1.175, 6.142], [7.24, 7.785, 10.867], [1.164, 7.209, 6.353], [4.845, 2.131, 5.838], [5.746, 4.946, 5.602], [6.27, 3.522, 9.512], [5.466, 0.286, 11.311], [1.703, 10.051, 6.147], [0.834, 1.39, 10.393], [6.67, 6.713, 11.889], [1.353, 6.573, 13.728], [5.996, 4.116, 12.8], [5.318, 7.782, 7.475], [0.31, 5.913, 6.927], [3.46, 8.271, 5.801], [5.119, 6.408, 13.81], [8.858, 8.914, 8.626], [5.643, 9.071, 8.409], [2.134, 5.92, 10.44], [2.117, 8.838, 8.226], [7.311, 4.863, 5.137], [4.976, 3.59, 5.086], [1.847, 2.175, 7.43], [2.095, 8.552, 6.628], [9.568, 7.565, 9.195], [8.27, 7.898, 15.416], [7.583, 0.442, 9.712], [9.296, 1.217, 5.968], [7.884, 4.927, 15.346], [3.203, 4.011, 9.075], [4.357, 10.012, 8.727], [9.771, 6.56, 7.952], [8.465, 6.979, 10.201], [6.4, 3.652, 7.919], [5.002, 7.804, 5.876], [8.697, 2.614, 5.392], [0.412, 7.823, 10.078], [8.28, 0.032, 5.418], [10.163, 0.375, 9.907], [1.447, 3.316, 18.088], [1.734, 7.576, 12.458], [8.934, 0.04, 8.908], [7.095, 0.139, 11.25], [2.936, 8.594, 10.571], [6.719, 10.214, 5.823], [3.318, 1.574, 5.564], [5.481, 2.404, 7.348], [0.574, 1.66, 11.967], [5.084, 10.078, 15.554], [8.514, 4.124, 5.949], [2.206, 0.545, 9.929], [6.064, 8.851, 5.198], [5.565, 5.654, 12.443], [4.224, 3.043, 18.182], [1.253, 4.799, 7.659], [1.768, 7.432, 10.859], [5.594, 3.097, 21.956], [8.08, 10.12, 19.67], [7.058, 3.095, 23.349], [9.457, 1.45, 20.008], [9.495, 4.738, 20.116], [0.34, 6.598, 21.959], [0.341, 10.102, 21.956], [0.343, 3.101, 21.966], [8.316, 10.111, 21.758], [3.105, 8.351, 23.715], [9.417, 9.979, 18.197], [5.401, 0.991, 16.284], [3.951, 2.747, 14.446], [5.911, 4.843, 23.778], [3.068, 10.112, 21.759], [0.33, 4.927, 18.608], [6.711, 3.036, 17.929], [3.103, 4.849, 23.726], [4.481, 8.346, 22.249], [7.063, 6.594, 23.348], [5.366, 4.914, 16.323], [0.666, 8.35, 23.768], [8.319, 3.098, 21.766], [4.475, 1.348, 22.248], [5.517, 4.701, 18.347], [4.134, 10.035, 18.187], [5.716, 10.0, 14.054], [9.725, 1.351, 22.251], [1.717, 4.905, 20.029], [5.509, 8.424, 18.519], [2.806, 10.08, 19.685], [5.916, 8.346, 23.774], [2.832, 6.655, 19.679], [5.482, 1.306, 18.431], [7.063, 10.099, 23.345], [2.821, 3.111, 19.618], [4.247, 1.315, 20.103], [1.557, 9.843, 17.963], [1.813, 6.598, 23.345], [5.59, 10.097, 21.959], [1.812, 3.099, 23.353], [8.35, 4.85, 23.722], [1.441, 6.587, 18.09], [0.659, 1.348, 23.777], [9.385, 3.333, 17.792], [1.78, 1.333, 19.762], [1.655, 8.337, 19.918], [6.987, 4.792, 19.776], [8.35, 1.347, 23.723], [9.428, 8.314, 20.146], [4.237, 4.961, 19.964], [8.022, 6.586, 19.664], [5.908, 1.348, 23.774], [0.004, 2.715, 14.683], [3.101, 1.351, 23.722], [0.662, 4.852, 23.78], [9.728, 8.351, 22.246], [8.111, 3.063, 19.59], [0.098, 8.312, 18.472], [9.727, 4.847, 22.254], [5.395, 8.646, 16.335], [8.318, 6.6, 21.762], [8.355, 8.352, 23.715], [3.07, 6.596, 21.762], [1.812, 10.102, 23.343], [3.068, 3.103, 21.767], [4.475, 4.844, 22.253], [6.95, 1.425, 19.877], [5.592, 6.594, 21.963], [9.054, 3.466, 15.785], [4.232, 8.339, 20.157], [0.275, 8.283, 16.362], [9.421, 6.536, 18.236], [6.967, 8.305, 19.927], [2.652, 8.292, 16.527], [7.608, 1.368, 12.158], [6.564, 6.62, 18.031], [0.305, 1.29, 18.206], [2.002, 2.917, 13.37], [1.492, 5.036, 13.383], [6.563, 6.689, 15.561], [7.91, 2.113, 15.097], [3.948, 7.048, 17.99], [4.576, 5.544, 11.103], [3.062, 0.813, 12.727], [3.96, 9.691, 12.794], [6.655, 10.105, 18.244], [-0.153, 7.014, 14.144], [9.352, 1.082, 13.504], [3.472, 9.873, 15.185], [5.446, 2.636, 11.234], [9.907, 9.698, 14.283], [2.396, 7.096, 14.869], [5.739, 3.107, 15.138]]}, "run_times": ["melt and quench of 2 cells with the learned potential PET-MAD, 64 runs (166 atoms): 2,301 to 6,951 s each on 4 vCPUs (AMD EPYC, Intel Xeon).", "r²SCAN relaxation in VASP, 128 runs (166 atoms): 1,410 to 22,341 s each on 16 vCPUs (AMD EPYC, Intel Xeon).", "HSE06 single point in VASP, 4 runs (166 atoms): 1,555 to 2,785 s each on 16 vCPUs (AMD EPYC, Intel Xeon)."]}